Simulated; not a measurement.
{"formula": "La2AgAlS5", "space_group": "Cmc2_1", "property": "band gap under pressure", "method": {"name": "r²SCAN, from cells of slightly less and more volume with the shape and atoms relaxed, at 0 K", "program": "dft", "known_error": "In our tests of r²SCAN on nine mostly stiff crystals without moments, the gap's dE/d ln V was on average 1.0 eV from the measured one and its dE/dP 7 meV per GPa, though a soft crystal's error per GPa can be many times that."}, "notes": ["The remaining notes are on the crystal's structure and ground state.", "r²SCAN puts Cu's and Ag's filled d levels too high, so such a compound's gap is typically 0.6 to 1.1 eV too narrow, and can close."], "values": {"gap_slope_with_pressure_meV_per_GPa": -22.4, "gap_slope_with_log_volume_eV": 1.43, "least_direct_gap_slope_with_log_volume_eV": 1.16, "hydrostatic_bulk_modulus_GPa": 64.1}, "structure": {"cell": {"a": 3.964, "b": 17.473, "c": 11.483}, "sites": [["Ag", "4a", 0, 0.2247, 0], ["La", "4a", 0, 0.1217, 0.3403], ["La", "4a", 0, 0.1279, 0.7221], ["Al", "4a", 0, 0.4332, 0.5742], ["S", "4a", 0, 0.0417, 0.9756], ["S", "4a", 0, 0.293, 0.3481], ["S", "4a", 0, 0.3189, 0.6644], ["S", "4a", 0, 0.3673, 0.0259], ["S", "4a", 0, 0.4975, 0.7458]], "relaxed_in": "r²SCAN", "starting_structure": "a calculated one from the Alexandria database"}, "ground_state": {"method": "r²SCAN", "program": "dft", "energy_above_hull_meV_per_atom": 48, "band_gap_eV": 1.64, "magnetic_order": "none"}, "notes_on_the_results": {"notes": ["With 2% less and more volume (steps of 0.02 in ln V), and the shape and atoms relaxed, the pressure changes by +1.35 and −1.22 GPa, which is a bulk modulus of 64.1 GPa. Each 1% of volume changes a by 0.14%, b by 0.54% and c by 0.32%.", "The r²SCAN gap changes by −27 meV when squeezed and by +30 meV when stretched, so dE/d ln V is 1.43 eV and dE/dP is −22.4 meV per GPa.", "The least direct gap changes by −21 meV when squeezed and by +25 meV when stretched, so its dE/d ln V is 1.16 eV and its dE/dP is −18.1 meV per GPa."]}, "run_times": {"this_property": ["r²SCAN relaxation in a fixed cell, 8 runs (18 atoms, 120 k-points): from 21 s (4 steps) to 46 s (6 steps) on 16 vCPUs (AMD EPYC), summing to 4.4 min.", "r²SCAN single point with band energies, 3 runs (18 atoms, 24 k-points, bands at 57 k-points): 16 to 20 s each on 16 vCPUs (AMD EPYC), summing to 54 s.", "Together these used 85 vCPU-minutes."]}}